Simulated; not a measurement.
{"subject": "A step of wet etching: the Ge–Ge bond of Ge(GeH₃)(OH)₂–GeH₃, attacked in water by HF, with 4 further water molecules", "context": "The cluster is a free molecule that stands for one site of germanium, with no lattice to hold it. The etchant is met in dilute HF. Clusters and etchants are crossed systematically, so this needn't be a workable etch, and one step's rate isn't a film's etch rate.", "cluster_smiles": "[OH][Ge:1]([OH])([GeH3])[GeH3:2]", "etchant_smiles": "[FH:3]", "numbered_atoms": "1 is the centre, 2 leaves it, and 3 or an atom like it attacks. Protons on N, O, S and halogens are free to move, so the names are of the starting forms.", "total_charge": 0, "method": {"search": "A learned potential (OrbMol-v2), with a correction for the solvent that we fitted to DFT, searched at random for the complexes, intermediates and saddles, with protons passing directly or by way of the other molecules. It kept only paths on which the named etchant breaks the named bond, though a water may bind the centre too, and which leave the cluster's other bonds whole. So an attack by another of the molecules, on another bond or on a capping group may be faster. Most of that search ran on a quicker network that we taught to copy the potential, which then refined the lowest. All structures are closed shells, so no path by way of radicals, or of the solid's own electrons and holes, was searched.", "structures_and_vibrations": "B3LYP-D4 in PySCF, in a C-PCM continuum of water with SMD's radii (but at least 2 Å for metals), then converged the lowest candidates, followed each saddle downhill to both its ends by relaxations in short steps, and gave the vibrations, by differences of its forces. Its basis is def2-SVP on H to F, and def2-TZVP on heavier atoms without the main groups' f functions, with diffuse functions on N, chalcogens and halogens. Every structure, vibration and energy here is from DFT or beyond. ", "energies": "Final energies are single points by PySCF, in the def2-TZVPD basis with density fitting, in SMD's continuum of water at 25 °C, with SMD18's radii for Br and I and at least 2 Å for each metal. Elements past Kr have def2's scalar-relativistic core potentials, and there is no other relativity, no spin–orbit coupling and no counterpoise correction. The second continuum is C-PCM, with 1.2 times the van der Waals radii (1.32 Å for H, and at least 2.4 Å for metals) and no surface tensions. The values in a vacuum are on the same structures. There most ions with two or more negative charges don't bind their last electrons, which only the basis holds in. CCSD(T) is a composite estimate of its basis limit in a vacuum, with ωB97M-V's solvation energy added: Hartree–Fock in quadruple zeta, MP2's correlation extrapolated from triple and quadruple zeta (both by PySCF), and Psi4's DLPNO-CCSD(T) less its local MP2 in triple zeta, with its normal cut-offs, but for a tight one on pairs and looser ones on triples. The bases are jun-cc-pV(n+d)Z for H, B to F and Al to Cl, cc-pwCVnZ for the d block, and aug-cc-pwCVnZ less its highest diffuse shell for the heavier p block, with core potentials from Cu on. The d block's outer cores and the heavier p block's d shells are correlated, and other cores are frozen. On 14 small reactions of ours, the local approximation was 0.014 eV (0.6% of their mean size) from canonical CCSD(T) on average, and at most 0.04 eV (3%), and bound every complex a little too weakly.", "charges_and_bond_orders": "Charges, Wiberg's bond orders (both in intrinsic atomic orbitals) and frontier levels are ωB97M-V's in SMD. Atoms are numbered by their lines in that point's own structure, and angles are in degrees.", "free_energies": "A free energy adds to each method's energy the zero-point and thermal terms of a rigid rotor and harmonic oscillator, with Grimme's free-rotor entropy for soft modes, at 1 mol/L. Each state is the lowest arrangement that was found for it, with no symmetry number or entropy of conformers, so values are for one bond. Changes of conformer and of hydrogen bonds, the moves of protons away from an intermediate's centre or within the reactants' and products' complexes, and a metal's uptake of water are all taken to be fast.", "barriers_and_rates": "The barrier is the largest rise in free energy along the path, from the separate reactants, their complex, or any intermediate that is reached before that rise's top. B3LYP-D4, with estimated thermal terms, judges which minima off the path are so reached. But where such a minimum seemed deep enough to raise the barrier, and its way in lay within about 30 kJ/mol of that top, ωB97M-V at 25 °C settles it for all methods. Every method's barrier is along the path that is lowest by ωB97M-V, which needn't be its own lowest. Rates are Eyring's, with no tunnelling or recrossing. The continuum is that of pure water at 25 °C at every temperature, which is a rough stand-in for a hot or concentrated bath, and its own entropy is counted in the energy. Bringing molecules together costs a gas's entropy here, so a barrier from the separate reactants probably grows too fast with temperature, by roughly 15 kJ/mol in 100 K, and these rates give no reliable activation energy."}, "known_errors": "These calculations missed their check against measurements, in every method. On 31 measured rates of molecules in water, ωB97M-V's barriers are 13 kJ/mol (17%) off on average, which is over a hundredfold in rate. It orders 49 of 53 clearly different pairs of molecules' rates rightly, but its differences are about as far off as the measured ones are large. Against 19 etch rates of Si, Ge and their compounds, each taken as one site's barrier, it's 27 kJ/mol (30%) off, and orders only 16 of 21 clear pairs rightly, so it doesn't predict selectivities. Its 22 activation energies are 30 kJ/mol (51%) too low on average. No molecule tested an oxidation, fluoride's attack on Si, or any bond of Si or Ge but Si–O, and nothing tested HfO₂, ZrO₂, a low-k film or any III–V compound but AlN. For bonds of Ge, ωB97M-V rightly makes SiGe slower than Si in TMAH, but with a barrier 40 kJ/mol (46%) too high. That of Ge in H₂O₂ is 57 (83%) too high, which wrongly makes it slower than Si there, though it really etches far faster. In our own tests, three new searches in place of the one, with an earlier and less thorough way of following them up, moved 102 barriers by 4 kJ/mol (6%) on average, 13 of them by over 10, and by at most 26. Converging and vibrating the structures again in a triple-zeta basis on every atom moved 21 smaller cases' barriers by 1.2 kJ/mol (1.4%) on average, and by at most 4. The forces leave out the grid's response. Adding it, on a finer grid, moved 34 structures' free energies by 0.3 kJ/mol on average (0.4% of a typical barrier), and by at most 3.", "separate_reactants": {"about": "The zero of every level is the cluster alone at 1 mol/L, and the etchant together with its waters at 1 mol/L, each in the continuum.", "cluster": {"centre": "Ge2", "centre's_charge": 0.92, "centre's_neighbours": [{"atoms": "Ge2–Ge5", "group": "GeH₃, which leaves", "length_ang": 2.448, "bond_order": 0.93, "charge": 0.25}, {"atoms": "Ge2–O1", "group": "OH", "length_ang": 1.833, "bond_order": 0.74, "charge": -0.89, "hydrogen_bonds_accepted": 0, "angle_from_the_leaving_atom": 109}, {"atoms": "Ge2–O3", "group": "OH", "length_ang": 1.833, "bond_order": 0.74, "charge": -0.89, "hydrogen_bonds_accepted": 0, "angle_from_the_leaving_atom": 109}, {"atoms": "Ge2–Ge4", "group": "GeH₃", "length_ang": 2.439, "bond_order": 0.95, "charge": 0.28, "angle_from_the_leaving_atom": 123}], "highest_filled_eV": -9.224, "lowest_empty_eV": 0.907}, "etchant_with_its_waters": {"molecules": "HF + 4 H₂O", "highest_filled_eV": -11.544, "imaginary_modes_counted_as_real_per_cm": ["13i"]}}, "mechanism": "associative: the centre takes a new group, and the bond breaks afterwards", "lowest_path_found": [{"point": "the reactants' complex", "molecules": "Ge₃H₈O₂ + HF + 4 H₂O", "free_energy_at_25_C_kJ_per_mol": {"ωB97M-V": 18.8, "PBE0-D3(BJ)": 15.0, "r²SCAN-D4": 10.7, "LC-ωPBE-D3(BJ)": 20.4, "ωB97M-V in C-PCM": 16.9}, "energy_without_thermal_terms_by_ωB97M-V_kJ_per_mol": -49.2, "centre": "Ge2", "centre's_charge": 0.89, "centre's_neighbours": [{"atoms": "Ge2–Ge5", "group": "GeH₃, which leaves", "length_ang": 2.442, "bond_order": 0.94, "charge": 0.28}, {"atoms": "Ge2–O1", "group": "OH", "length_ang": 1.84, "bond_order": 0.72, "charge": -0.85, "hydrogen_bonds_accepted": 1, "angle_from_the_leaving_atom": 110}, {"atoms": "Ge2–O3", "group": "OH", "length_ang": 1.835, "bond_order": 0.73, "charge": -0.85, "hydrogen_bonds_accepted": 1, "angle_from_the_leaving_atom": 104}, {"atoms": "Ge2–Ge4", "group": "GeH₃", "length_ang": 2.443, "bond_order": 0.94, "charge": 0.28, "angle_from_the_leaving_atom": 123}]}, {"point": "saddle 1", "what": "Between the two ends of its descents, Ge2–F6 forms, H23 moves from F6 to O8 and H25 moves from O8 to O9.", "unstable_mode_per_cm": "716i", "that_mode_mostly_changes": ["O8–H25", "O9–H25"], "free_energy_at_25_C_kJ_per_mol": {"ωB97M-V": 50.7, "PBE0-D3(BJ)": 48.1, "r²SCAN-D4": 37.4, "LC-ωPBE-D3(BJ)": 50.1, "ωB97M-V in C-PCM": 53.1}, "energy_without_thermal_terms_by_ωB97M-V_kJ_per_mol": -12.7, "note": "By ωB97M-V, with the thermal terms, it lies under a neighbouring minimum, and so is no barrier from that side.", "centre": "Ge2", "centre's_charge": 0.92, "centre's_neighbours": [{"atoms": "Ge2–Ge5", "group": "GeH₃, which leaves", "length_ang": 2.441, "bond_order": 0.94, "charge": 0.27}, {"atoms": "Ge2–O1", "group": "OH", "length_ang": 1.851, "bond_order": 0.68, "charge": -0.83, "hydrogen_bonds_accepted": 1, "angle_from_the_leaving_atom": 118}, {"atoms": "Ge2–O3", "group": "OH", "length_ang": 1.866, "bond_order": 0.67, "charge": -0.86, "hydrogen_bonds_accepted": 1, "angle_from_the_leaving_atom": 100}, {"atoms": "Ge2–Ge4", "group": "GeH₃", "length_ang": 2.44, "bond_order": 0.94, "charge": 0.27, "angle_from_the_leaving_atom": 122}, {"atoms": "Ge2–F6", "group": "F", "length_ang": 2.509, "bond_order": 0.13, "charge": -0.7, "hydrogen_bonds_accepted": 1, "angle_from_the_leaving_atom": 80}], "other_changing_bonds": [{"atoms": "F6–H23", "length_ang": 1.362, "bond_order": 0.24}, {"atoms": "O8–H23", "length_ang": 1.063, "bond_order": 0.6}, {"atoms": "O8–H25", "length_ang": 1.228, "bond_order": 0.41}, {"atoms": "O9–H25", "length_ang": 1.195, "bond_order": 0.44}]}, {"point": "intermediate 1", "what": "an adduct", "molecules": "Ge₃H₈O₂F⁻ + H₃O⁺ + 3 H₂O", "free_energy_at_25_C_kJ_per_mol": {"ωB97M-V": 51.3, "PBE0-D3(BJ)": 51.5, "r²SCAN-D4": 40.3, "LC-ωPBE-D3(BJ)": 54.5, "ωB97M-V in C-PCM": 50.1}, "energy_without_thermal_terms_by_ωB97M-V_kJ_per_mol": -19.5, "centre": "Ge2", "centre's_charge": 0.94, "centre's_neighbours": [{"atoms": "Ge2–Ge5", "group": "GeH₃, which leaves", "length_ang": 2.441, "bond_order": 0.93, "charge": 0.25}, {"atoms": "Ge2–O1", "group": "OH", "length_ang": 1.875, "bond_order": 0.64, "charge": -0.8, "hydrogen_bonds_accepted": 1, "angle_from_the_leaving_atom": 118}, {"atoms": "Ge2–O3", "group": "OH", "length_ang": 1.935, "bond_order": 0.57, "charge": -0.88, "hydrogen_bonds_accepted": 1, "angle_from_the_leaving_atom": 94}, {"atoms": "Ge2–Ge4", "group": "GeH₃", "length_ang": 2.439, "bond_order": 0.93, "charge": 0.26, "angle_from_the_leaving_atom": 127}, {"atoms": "Ge2–F6", "group": "F", "length_ang": 2.102, "bond_order": 0.29, "charge": -0.67, "hydrogen_bonds_accepted": 1, "angle_from_the_leaving_atom": 85}]}, {"point": "saddle 2", "what": "Between the two ends of its descents, Ge2–Ge5 breaks.", "unstable_mode_per_cm": "48i", "that_mode_mostly_changes": ["Ge2–Ge5"], "free_energy_at_25_C_kJ_per_mol": {"ωB97M-V": 129.5, "PBE0-D3(BJ)": 129.4, "r²SCAN-D4": 121.4, "LC-ωPBE-D3(BJ)": 150.2, "ωB97M-V in C-PCM": 135.4}, "energy_without_thermal_terms_by_ωB97M-V_kJ_per_mol": 57.8, "centre": "Ge2", "centre's_charge": 1.35, "centre's_neighbours": [{"atoms": "Ge2–Ge5", "group": "GeH₃, which leaves", "length_ang": 3.513, "bond_order": 0.12, "charge": -0.35}, {"atoms": "Ge2–O1", "group": "OH", "length_ang": 1.811, "bond_order": 0.73, "charge": -0.83, "hydrogen_bonds_accepted": 1, "angle_from_the_leaving_atom": 72}, {"atoms": "Ge2–O3", "group": "OH", "length_ang": 1.81, "bond_order": 0.73, "charge": -0.82, "hydrogen_bonds_accepted": 1, "angle_from_the_leaving_atom": 87}, {"atoms": "Ge2–Ge4", "group": "GeH₃", "length_ang": 2.438, "bond_order": 0.91, "charge": 0.31, "angle_from_the_leaving_atom": 80}, {"atoms": "Ge2–F6", "group": "F", "length_ang": 1.801, "bond_order": 0.58, "charge": -0.6, "hydrogen_bonds_accepted": 0, "angle_from_the_leaving_atom": 167}]}, {"point": "intermediate 2", "what": "an intermediate with the bond broken and a new group on the centre", "molecules": "Ge₂H₅O₂F + GeH₃⁻ + H₃O⁺ + 3 H₂O", "free_energy_at_25_C_kJ_per_mol": {"ωB97M-V": 124.6, "PBE0-D3(BJ)": 123.0, "r²SCAN-D4": 114.1, "LC-ωPBE-D3(BJ)": 143.5, "ωB97M-V in C-PCM": 139.3}, "energy_without_thermal_terms_by_ωB97M-V_kJ_per_mol": 56.9, "centre": "Ge2", "centre's_charge": 1.39, "centre's_neighbours": [{"atoms": "Ge2–Ge5", "group": "GeH₃, which leaves", "length_ang": 4.187, "bond_order": 0, "charge": -0.37}, {"atoms": "Ge2–O1", "group": "OH", "length_ang": 1.817, "bond_order": 0.71, "charge": -0.81, "hydrogen_bonds_accepted": 2, "angle_from_the_leaving_atom": 96}, {"atoms": "Ge2–O3", "group": "OH", "length_ang": 1.794, "bond_order": 0.76, "charge": -0.82, "hydrogen_bonds_accepted": 1, "angle_from_the_leaving_atom": 48}, {"atoms": "Ge2–Ge4", "group": "GeH₃", "length_ang": 2.442, "bond_order": 0.91, "charge": 0.32, "angle_from_the_leaving_atom": 83}, {"atoms": "Ge2–F6", "group": "F", "length_ang": 1.788, "bond_order": 0.61, "charge": -0.59, "hydrogen_bonds_accepted": 0, "angle_from_the_leaving_atom": 146}]}, {"point": "saddle 3", "what": "Between the two ends of its descents, H26 moves from O10 to Ge5.", "unstable_mode_per_cm": "845i", "that_mode_mostly_changes": ["O10–H26", "Ge5–H26"], "free_energy_at_25_C_kJ_per_mol": {"ωB97M-V": 118.1, "PBE0-D3(BJ)": 115.9, "r²SCAN-D4": 106.9, "LC-ωPBE-D3(BJ)": 128.9, "ωB97M-V in C-PCM": 128.3}, "energy_without_thermal_terms_by_ωB97M-V_kJ_per_mol": 66.0, "note": "By ωB97M-V, with the thermal terms, it lies under a neighbouring minimum, and so is no barrier from that side.", "centre": "Ge2", "centre's_charge": 1.39, "centre's_neighbours": [{"atoms": "Ge2–Ge5", "group": "GeH₃, which leaves", "length_ang": 4.528, "bond_order": 0, "charge": -0.18}, {"atoms": "Ge2–O1", "group": "OH", "length_ang": 1.798, "bond_order": 0.77, "charge": -0.83, "hydrogen_bonds_accepted": 1, "angle_from_the_leaving_atom": 127}, {"atoms": "Ge2–O3", "group": "OH", "length_ang": 1.798, "bond_order": 0.76, "charge": -0.83, "hydrogen_bonds_accepted": 1, "angle_from_the_leaving_atom": 51}, {"atoms": "Ge2–Ge4", "group": "GeH₃", "length_ang": 2.442, "bond_order": 0.91, "charge": 0.32, "angle_from_the_leaving_atom": 70}, {"atoms": "Ge2–F6", "group": "F", "length_ang": 1.796, "bond_order": 0.6, "charge": -0.6, "hydrogen_bonds_accepted": 0, "angle_from_the_leaving_atom": 126}], "other_changing_bonds": [{"atoms": "Ge5–H26", "length_ang": 1.927, "bond_order": 0.47}, {"atoms": "O10–H26", "length_ang": 1.18, "bond_order": 0.45}]}, {"point": "the products' complex", "molecules": "Ge₂H₅O₂F + GeH₄ + 4 H₂O", "free_energy_at_25_C_kJ_per_mol": {"ωB97M-V": -1.9, "PBE0-D3(BJ)": 12.5, "r²SCAN-D4": 0.1, "LC-ωPBE-D3(BJ)": 4.8, "ωB97M-V in C-PCM": 7.0}, "energy_without_thermal_terms_by_ωB97M-V_kJ_per_mol": -58.1, "centre": "Ge2", "centre's_charge": 1.39, "centre's_neighbours": [{"atoms": "Ge2–Ge5", "group": "GeH₄, which leaves", "length_ang": 5.59, "bond_order": 0, "charge": 0.38}, {"atoms": "Ge2–O1", "group": "OH", "length_ang": 1.792, "bond_order": 0.78, "charge": -0.86, "hydrogen_bonds_accepted": 1}, {"atoms": "Ge2–O3", "group": "OH", "length_ang": 1.798, "bond_order": 0.75, "charge": -0.86, "hydrogen_bonds_accepted": 1}, {"atoms": "Ge2–Ge4", "group": "GeH₃", "length_ang": 2.437, "bond_order": 0.92, "charge": 0.31}, {"atoms": "Ge2–F6", "group": "F", "length_ang": 1.791, "bond_order": 0.61, "charge": -0.59, "hydrogen_bonds_accepted": 0}]}], "barrier": {"at_25_C_kJ_per_mol": {"ωB97M-V": 129.5, "PBE0-D3(BJ)": 129.4, "r²SCAN-D4": 121.4, "LC-ωPBE-D3(BJ)": 150.2, "ωB97M-V in C-PCM": 139.3}, "range_over_the_methods_kJ_per_mol": 28.8, "that_range_as_percent_of_ωB97M-V's_barrier": 22, "by_ωB97M-V_it_runs": "from the separate reactants to saddle 2", "its_parts_by_ωB97M-V_kJ_per_mol": {"energy_in_a_vacuum": 48.4, "the_continuum": 9.5, "zero_point_energy": 10.5, "thermal_enthalpy": -4.4, "minus_T_times_entropy": 65.6}, "the_same_rise_by_the_structures'_B3LYP-D4_kJ_per_mol": 140.3}, "rates": [{"celsius": 25, "barrier_by_ωB97M-V_kJ_per_mol": 129.5, "log10_of_the_rate_per_second_with_1_mol_per_L_of_etchant": {"ωB97M-V": -9.9, "PBE0-D3(BJ)": -9.9, "r²SCAN-D4": -8.5, "LC-ωPBE-D3(BJ)": -13.5, "ωB97M-V in C-PCM": -11.6}, "log10_of_the_dilute_rate_constant_from_the_separate_reactants_by_ωB97M-V_L_per_mol_s": -9.9}, {"celsius": 80, "barrier_by_ωB97M-V_kJ_per_mol": 141.6, "log10_of_the_rate_per_second_with_1_mol_per_L_of_etchant": {"ωB97M-V": -8.1, "PBE0-D3(BJ)": -8.1, "r²SCAN-D4": -6.9, "LC-ωPBE-D3(BJ)": -11.1, "ωB97M-V in C-PCM": -9.4}}], "another_path": {"mechanism": "associative: the centre takes a new group, and the bond breaks afterwards", "points": ["the reactants' complex", {"point": "saddle 4", "what": "Between the two ends of its descents, Ge2–F6 forms and H26 moves from O10 to O1.", "unstable_mode_per_cm": "540i", "that_mode_mostly_changes": ["O1–H26", "O10–H26"], "free_energy_at_25_C_kJ_per_mol": {"ωB97M-V": 57.0, "PBE0-D3(BJ)": 59.2, "r²SCAN-D4": 46.6, "LC-ωPBE-D3(BJ)": 61.7, "ωB97M-V in C-PCM": 60.9}, "energy_without_thermal_terms_by_ωB97M-V_kJ_per_mol": -10.5, "centre": "Ge2", "centre's_charge": 0.91, "centre's_neighbours": [{"atoms": "Ge2–Ge5", "group": "GeH₃, which leaves", "length_ang": 2.436, "bond_order": 0.94, "charge": 0.28}, {"atoms": "Ge2–O1", "group": "OH", "length_ang": 1.888, "bond_order": 0.61, "charge": -0.75, "hydrogen_bonds_accepted": 1, "angle_from_the_leaving_atom": 112}, {"atoms": "Ge2–O3", "group": "OH", "length_ang": 1.891, "bond_order": 0.64, "charge": -0.88, "hydrogen_bonds_accepted": 1, "angle_from_the_leaving_atom": 98}, {"atoms": "Ge2–Ge4", "group": "GeH₃", "length_ang": 2.436, "bond_order": 0.94, "charge": 0.29, "angle_from_the_leaving_atom": 131}, {"atoms": "Ge2–F6", "group": "F", "length_ang": 2.356, "bond_order": 0.18, "charge": -0.67, "hydrogen_bonds_accepted": 2, "angle_from_the_leaving_atom": 81}], "other_changing_bonds": [{"atoms": "O1–H26", "length_ang": 1.228, "bond_order": 0.4}, {"atoms": "O10–H26", "length_ang": 1.187, "bond_order": 0.44}]}, {"point": "intermediate 3", "what": "an adduct", "molecules": "Ge₃H₉O₂F + 4 H₂O", "free_energy_at_25_C_kJ_per_mol": {"ωB97M-V": 11.4, "PBE0-D3(BJ)": 19.6, "r²SCAN-D4": 13.9, "LC-ωPBE-D3(BJ)": 19.7, "ωB97M-V in C-PCM": 11.7}, "energy_without_thermal_terms_by_ωB97M-V_kJ_per_mol": -54.7, "centre": "Ge2", "centre's_charge": 0.94, "centre's_neighbours": [{"atoms": "Ge2–Ge5", "group": "GeH₃, which leaves", "length_ang": 2.45, "bond_order": 0.93, "charge": 0.27}, {"atoms": "Ge2–O1", "group": "OH", "length_ang": 1.83, "bond_order": 0.72, "charge": -0.83, "hydrogen_bonds_accepted": 1, "angle_from_the_leaving_atom": 116}, {"atoms": "Ge2–O3", "group": "OH₂", "length_ang": 2.534, "bond_order": 0.16, "charge": -0.77, "hydrogen_bonds_accepted": 0, "angle_from_the_leaving_atom": 87}, {"atoms": "Ge2–Ge4", "group": "GeH₃", "length_ang": 2.444, "bond_order": 0.93, "charge": 0.29, "angle_from_the_leaving_atom": 127}, {"atoms": "Ge2–F6", "group": "F", "length_ang": 1.873, "bond_order": 0.5, "charge": -0.61, "hydrogen_bonds_accepted": 1, "angle_from_the_leaving_atom": 97}]}, {"point": "saddle 5", "what": "Between the two ends of its descents, Ge2–Ge5 breaks and H12 moves from O3 to O8.", "unstable_mode_per_cm": "28i", "that_mode_mostly_changes": ["Ge2–Ge5"], "free_energy_at_25_C_kJ_per_mol": {"ωB97M-V": 134.7, "PBE0-D3(BJ)": 133.4, "r²SCAN-D4": 127.0, "LC-ωPBE-D3(BJ)": 153.9, "ωB97M-V in C-PCM": 143.8}, "energy_without_thermal_terms_by_ωB97M-V_kJ_per_mol": 67.7, "centre": "Ge2", "centre's_charge": 1.35, "centre's_neighbours": [{"atoms": "Ge2–Ge5", "group": "GeH₃, which leaves", "length_ang": 3.491, "bond_order": 0.12, "charge": -0.33}, {"atoms": "Ge2–O1", "group": "OH", "length_ang": 1.795, "bond_order": 0.78, "charge": -0.87, "hydrogen_bonds_accepted": 0, "angle_from_the_leaving_atom": 75}, {"atoms": "Ge2–O3", "group": "OH", "length_ang": 1.814, "bond_order": 0.71, "charge": -0.82, "hydrogen_bonds_accepted": 1, "angle_from_the_leaving_atom": 84}, {"atoms": "Ge2–Ge4", "group": "GeH₃", "length_ang": 2.438, "bond_order": 0.91, "charge": 0.29, "angle_from_the_leaving_atom": 79}, {"atoms": "Ge2–F6", "group": "F", "length_ang": 1.809, "bond_order": 0.57, "charge": -0.61, "hydrogen_bonds_accepted": 0, "angle_from_the_leaving_atom": 170}], "other_changing_bonds": [{"atoms": "O3–H12", "length_ang": 1.467, "bond_order": 0.22}, {"atoms": "O8–H12", "length_ang": 1.049, "bond_order": 0.61}]}, "intermediate 2", "saddle 3", "the products' complex"], "barrier_at_25_C_kJ_per_mol": {"ωB97M-V": 134.7, "PBE0-D3(BJ)": 133.4, "r²SCAN-D4": 127.0, "LC-ωPBE-D3(BJ)": 153.9, "ωB97M-V in C-PCM": 143.8}}, "net_reaction": {"about": "That bond's reaction with the neutral reagent, between separate molecules in the continuum with no explicit water, each at 1 mol/L but for water, which is pure. Against eight measured equilibria, ωB97M-V's net reactions are 28 kJ/mol (109%) too favourable for the four in which HF replaces a borate's OH, and 6 (47%) off on average for the rest. Against the NBS tables (Wagman et al., J. Phys. Chem. Ref. Data 11, Suppl. 2, 1982), ωB97M-V in SMD hydrates a lone HF 14 kJ/mol (43%) too weakly, and a water 4 kJ/mol (16%) too strongly, which by itself makes the side with HF too high.", "smiles": "F + [OH][Ge]([OH])([GeH3])[GeH3] >> [GeH4] + [OH][Ge]([OH])([F])[GeH3]", "free_energy_at_25_C_kJ_per_mol": {"ωB97M-V": -57.6, "PBE0-D3(BJ)": -43.6, "r²SCAN-D4": -58.6, "LC-ωPBE-D3(BJ)": -52.6, "CCSD(T)": -48.6, "ωB97M-V in C-PCM": -55.9}, "energy_without_thermal_terms_by_ωB97M-V_kJ_per_mol": -48.8}, "other_saddles_or_held_points": {"about": "These are the structures' own B3LYP-D4 energies, with no thermal terms, above the reactants' complex. None is on the paths above.", "list": [{"between": ["intermediate 2", "an intermediate with the bond broken and a new group on the centre"], "is_a_saddle": true, "energy_kJ_per_mol": 139.4, "changing_bonds_ang": ["O–H 1.16", "O–H 1.27"]}, {"between": ["intermediate 3", "an intermediate with the bond broken and a new group on the centre"], "is_a_saddle": true, "energy_kJ_per_mol": 140.7, "changing_bonds_ang": ["Ge–Ge 3.69"]}]}, "starts_in_the_search": 8866, "doubts": ["Some of these results are doubtful; see the notes after them."], "series": ["Ge–GeH₃, with OH or GeH₃ on the centre, in which what changes is the number of GeH₃ groups on the centre", "Ge(GeH₃)–GeH₃, with H or OH on the centre, in which what changes is the number of OH groups on the centre", "Ge(GeH₃)–GeH₃, with OH or F on the centre, in which what changes is the number of F groups on the centre", "M(OH)₂ with two M′H₃ groups, one of which leaves, in which what changes is the elements M and M′", "Ge(GeH₃)(OH)₂–GeH₃ with each etchant"], "structures_ang": {"the separate cluster": ["O -1.349 -1.132 1.211", "Ge -0.415 0.057 0.174", "O -1.645 1.314 -0.341", "Ge 1.050 1.229 1.732", "Ge 0.430 -1.097 -1.813", "H -1.805 -1.797 0.670", "H -2.152 1.022 -1.116", "H 0.211 1.858 2.860", "H 2.054 0.228 2.332", "H 1.812 2.332 0.977", "H 1.154 -0.086 -2.721", "H 1.410 -2.206 -1.389", "H -0.755 -1.722 -2.577"], "the reactants' complex": ["O 0.372 0.791 1.291", "Ge -1.305 0.662 0.543", "O -1.011 -0.072 -1.113", "Ge -2.460 -0.945 1.975", "Ge -2.165 2.898 0.069", "F 1.848 2.454 -0.367", "O -0.317 -2.694 -0.655", "O 1.659 -1.552 0.887", "O 2.928 -1.181 -1.514", "O 1.299 0.901 -2.083", "H 0.108 -3.117 -1.416", "H -0.820 -1.041 -1.034", "H -3.620 -1.581 1.189", "H -3.015 -0.216 3.212", "H -1.468 -2.035 2.419", "H -3.620 2.788 -0.418", "H -2.114 3.744 1.354", "H -1.300 3.555 -1.022", "H 1.616 1.780 -1.155", "H 0.427 -2.421 -0.066", "H 0.915 1.462 0.825", "H 1.228 -0.687 1.125", "H 2.030 -1.912 1.706", "H 3.852 -0.913 -1.403", "H 2.593 -1.350 -0.600", "H 1.930 0.141 -1.953", "H 0.411 0.541 -1.797"], "saddle 1": ["O 0.909 -0.641 1.343", "Ge 1.264 0.410 -0.139", "O 1.842 -0.996 -1.220", "Ge 3.195 1.827 0.327", "Ge -0.623 1.197 -1.472", "F 0.232 2.040 1.466", "O -2.483 -1.943 -0.788", "O -1.958 1.217 2.098", "O -1.667 -1.127 1.585", "O -0.134 -2.712 -1.914", "H 0.918 -0.050 2.116", "H 2.639 -1.426 -0.871", "H 3.489 1.813 1.839", "H 4.437 1.314 -0.432", "H 2.898 3.270 -0.120", "H -1.960 1.098 -0.726", "H -0.351 2.674 -1.821", "H -0.713 0.388 -2.783", "H -2.813 -1.203 -1.320", "H -2.034 -1.396 0.686", "H -1.632 -2.214 -1.225", "H -2.614 1.630 1.515", "H -1.013 1.616 1.821", "H -0.668 -1.100 1.466", "H -1.891 0.024 1.815", "H 0.618 -2.119 -1.644", "H 0.114 -3.594 -1.600"], "intermediate 1": ["O 0.773 -0.634 1.323", "Ge 1.199 0.600 -0.024", "O 1.873 -0.809 -1.167", "Ge 3.262 1.810 0.456", "Ge -0.579 1.250 -1.563", "F 0.293 1.951 1.307", "O -2.406 -2.042 -0.441", "O -2.172 1.584 1.951", "O -1.687 -0.927 1.755", "O -0.074 -2.562 -1.696", "H 1.130 -1.499 1.066", "H 2.700 -1.196 -0.839", "H 3.505 1.837 1.979", "H 4.478 1.151 -0.230", "H 3.143 3.264 -0.045", "H -1.965 0.933 -0.974", "H -0.492 2.772 -1.801", "H -0.442 0.535 -2.923", "H -2.039 -1.358 0.892", "H -2.816 -2.908 -0.289", "H -1.552 -2.233 -0.921", "H -2.728 1.933 1.237", "H -1.231 1.815 1.692", "H -0.655 -0.834 1.610", "H -2.015 0.043 1.811", "H -0.179 -2.549 -2.659", "H 0.675 -1.925 -1.508"], "saddle 2": ["O 1.854 -1.398 0.204", "Ge 1.531 -0.206 -1.121", "O -0.216 -0.276 -1.586", "Ge 2.680 1.941 -1.241", "Ge 0.478 1.227 1.909", "F 2.128 -1.274 -2.442", "O -1.853 1.707 -0.690", "O -2.824 -0.304 0.994", "O -1.712 -2.059 -0.515", "O 0.096 -3.430 0.655", "H 1.685 -0.894 1.031", "H -0.737 0.527 -1.323", "H 3.680 1.958 -0.080", "H 3.384 2.023 -2.606", "H 1.600 3.017 -1.092", "H -0.778 0.598 2.689", "H -0.337 2.510 1.389", "H 1.070 1.977 3.189", "H 0.331 -4.240 0.176", "H -2.292 2.362 -1.256", "H -1.350 2.219 -0.024", "H -2.662 0.459 0.393", "H -2.230 -0.123 1.748", "H -2.190 -1.450 0.163", "H -1.103 -1.406 -1.022", "H -1.060 -2.678 -0.010", "H 0.826 -2.784 0.468"], "intermediate 2": ["O -0.097 0.986 1.667", "Ge 1.579 0.547 1.120", "O 1.322 -0.991 0.232", "Ge 2.921 2.310 0.093", "Ge 0.539 -0.251 -2.857", "F 2.287 -0.107 2.626", "O -1.444 -1.067 2.899", "O -2.337 -1.610 -0.987", "O -1.945 1.025 -0.468", "O -0.750 -2.418 0.828", "H -0.133 1.858 2.097", "H -1.889 -1.710 -1.847", "H 3.172 3.359 1.180", "H 4.210 1.637 -0.388", "H 2.068 2.845 -1.061", "H -0.673 -1.183 -3.347", "H -0.351 1.086 -2.812", "H 1.111 0.018 -4.322", "H 0.106 -1.907 0.602", "H -1.032 -0.232 2.568", "H -2.395 -0.884 2.955", "H -2.273 -0.634 -0.800", "H 1.225 -0.816 -0.763", "H -1.309 1.031 0.281", "H -1.401 1.229 -1.251", "H -1.417 -2.156 0.074", "H -1.095 -1.964 1.682"], "saddle 3": ["O -0.233 -2.342 -1.404", "Ge 0.098 -0.684 -2.013", "O -1.419 0.210 -1.648", "Ge 2.275 0.218 -1.375", "Ge -0.464 3.200 0.246", "F -0.034 -0.897 -3.791", "O 0.841 -2.903 1.071", "O -2.588 -0.628 0.705", "O 1.299 -0.541 2.326", "O -0.938 0.817 2.180", "H -1.161 -2.614 -1.514", "H -1.248 1.165 -1.505", "H 2.023 1.140 -0.181", "H 2.796 0.971 -2.603", "H 3.143 -0.992 -1.015", "H -0.692 2.835 -1.286", "H -1.368 4.496 0.291", "H 0.948 3.887 0.091", "H 0.413 -2.738 0.198", "H 0.197 -3.426 1.573", "H 1.155 -1.404 1.854", "H -2.227 -0.382 -0.181", "H -2.414 -1.578 0.792", "H -0.065 0.302 2.233", "H 1.985 -0.083 1.815", "H -0.741 1.742 1.475", "H -1.581 0.230 1.668"], "the products' complex": ["O -1.029 1.582 -0.507", "Ge -0.190 1.853 1.054", "O 0.399 0.271 1.673", "Ge 1.390 3.706 0.972", "Ge -0.241 -3.280 -1.160", "F -1.519 2.111 2.227", "O -2.787 -0.467 -0.363", "O 2.316 -0.497 -0.089", "O -1.649 -1.533 1.884", "O 1.044 0.764 -2.180", "H -1.682 0.827 -0.471", "H 1.130 -0.073 1.088", "H 2.458 3.307 -0.053", "H 0.612 4.953 0.533", "H 1.975 3.858 2.380", "H 0.706 -3.141 0.045", "H -1.591 -3.846 -0.686", "H -0.459 -1.902 -1.805", "H 0.383 -4.239 -2.191", "H -2.428 -0.942 0.430", "H -2.611 -1.064 -1.106", "H 1.919 -0.074 -0.891", "H 2.247 -1.451 -0.251", "H -1.308 -2.432 1.763", "H -0.854 -0.947 1.848", "H 0.259 1.092 -1.681", "H 1.510 1.564 -2.465"], "saddle 4": ["O -0.025 1.229 0.273", "Ge -1.094 -0.326 0.306", "O -2.380 0.438 1.463", "Ge -2.287 -0.564 -1.804", "Ge -0.199 -2.003 1.829", "F 0.611 -1.205 -1.061", "O 1.373 0.382 -2.976", "O -0.833 2.345 2.638", "O 3.004 -0.904 -0.084", "O 2.159 1.524 -0.715", "H -0.133 1.741 1.115", "H -3.050 0.939 0.971", "H -1.625 0.327 -2.871", "H -2.243 -2.034 -2.255", "H -3.757 -0.131 -1.621", "H -1.071 -2.079 3.100", "H -0.187 -3.378 1.140", "H 1.237 -1.619 2.229", "H 2.092 -1.145 -0.409", "H 0.593 0.782 -3.390", "H 1.007 -0.287 -2.331", "H -0.380 2.014 3.428", "H -1.526 1.668 2.433", "H 2.995 -1.106 0.864", "H 2.663 0.718 -0.392", "H 1.095 1.383 -0.208", "H 1.960 1.291 -1.671"], "intermediate 3": ["O 0.246 -1.657 -0.008", "Ge -0.968 -0.547 0.793", "O 1.047 -0.091 2.262", "Ge -1.831 -1.429 2.902", "Ge -0.869 1.808 0.123", "F -2.309 -1.082 -0.400", "O 0.767 -0.863 -2.588", "O 2.228 1.321 -1.921", "O 3.042 0.610 0.588", "O -1.970 -0.429 -3.039", "H 1.043 -1.764 0.535", "H 0.847 0.644 2.861", "H -1.712 -0.337 3.979", "H -3.306 -1.837 2.731", "H -0.989 -2.653 3.305", "H -2.164 2.473 0.630", "H -0.815 1.904 -1.411", "H 0.347 2.512 0.744", "H -0.153 -0.675 -2.881", "H 1.658 0.563 -2.220", "H 0.642 -1.209 -1.672", "H 2.743 0.906 -0.311", "H 1.628 2.081 -1.881", "H 3.628 1.313 0.905", "H 1.781 0.237 1.676", "H -2.381 -1.114 -3.587", "H -2.182 -0.684 -2.115"], "saddle 5": ["O 2.668 0.603 -2.031", "Ge 1.548 -0.774 -1.768", "O -0.122 -0.071 -1.829", "Ge 1.942 -2.674 -0.291", "Ge 1.715 0.824 1.332", "F 1.659 -1.394 -3.464", "O -1.989 -0.087 1.751", "O -0.568 2.229 -0.913", "O -1.881 -1.612 -0.543", "O -2.827 1.970 0.187", "H 2.832 1.017 -1.163", "H -0.366 1.284 -1.322", "H 0.850 -2.628 0.782", "H 1.849 -3.957 -1.137", "H 3.343 -2.487 0.300", "H 0.583 0.245 2.314", "H 0.976 2.258 1.176", "H 2.648 1.334 2.524", "H -1.454 -2.462 -0.354", "H -1.060 0.079 2.022", "H -2.447 -0.381 2.554", "H 0.069 2.326 -0.158", "H -1.516 2.173 -0.476", "H -1.946 -1.160 0.332", "H -0.791 -0.667 -1.377", "H -3.089 2.750 0.701", "H -2.625 1.262 0.852"]}, "notes_on_the_results": {"doubts": ["For saddle 5: the surface is so flat that the vibrations don't confirm it as a saddle."]}, "run_times": ["search by a learned potential (OrbMol-v2) plus a model of solvation (27 atoms): 886 s on 32 vCPUs (AMD EPYC).", "convergence of saddles, with the descents to their ends, by B3LYP-D4 in C-PCM water, in PySCF, 8 runs (27 atoms): 308 to 1,387 s each on 8 vCPUs (AMD EPYC, Intel Xeon).", "relaxation of the lowest candidates by B3LYP-D4 in C-PCM water, in PySCF, 5 runs (27 atoms): 508 to 681 s each on 8 vCPUs (AMD EPYC, Intel Xeon).", "vibrations by B3LYP-D4 in C-PCM water, in PySCF, 10 runs (27 atoms): 581 to 905 s each on 32 vCPUs (AMD EPYC, Intel Xeon).", "def2-TZVPD single points in PySCF, in four functionals in SMD water, and in ωB97M-V also in C-PCM and a vacuum, 12 runs (27 atoms): 556 to 920 s each on 8 vCPUs (AMD EPYC, Intel Xeon).", "search by a learned potential (OrbMol-v2) plus a model of solvation, 2 runs (13 to 14 atoms): 85 to 386 s each on 16 vCPUs (AMD EPYC, Intel Xeon).", "relaxation of the lowest candidates by B3LYP-D4 in C-PCM water, in PySCF, 5 runs (2 to 14 atoms): 12 to 264 s each on 4 vCPUs (AMD EPYC).", "vibrations by B3LYP-D4 in C-PCM water, in PySCF (13 atoms): 180 s on 16 vCPUs (Intel Xeon).", "vibrations by B3LYP-D4 in C-PCM water, in PySCF, 4 runs (2 to 14 atoms): 7 to 233 s each on 4 vCPUs (AMD EPYC).", "search by a learned potential (OrbMol-v2) plus a model of solvation, 3 runs (2 to 10 atoms): 11 to 206 s each on 4 vCPUs (AMD EPYC).", "def2-TZVPD single points in PySCF, in four functionals in SMD water, and in ωB97M-V also in C-PCM and a vacuum, 5 runs (2 to 14 atoms): 11 to 251 s each on 4 vCPUs (AMD EPYC)."]}